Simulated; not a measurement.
{"formula": "SrCu2Ge2", "space_group": "P4/nmm", "property": "plasma frequency and Fermi velocity", "method": {"name": "r²SCAN", "program": "The DFT code and BoltzTraP2 26.3.1", "known_error": "In our tests on 28 metals, its plasma frequencies missed the measured ones by 13% in the median and were mostly too high, most of all in the magnets Fe and FeSn, at 1.7 and 2.6 times the measured."}, "notes": ["BoltzTraP2 interpolated the bands from 720 irreducible k-points. The sums over the Fermi surface are at 300 K, without spin–orbit coupling. The plasma frequency is Drude's, unscreened. All electrons are taken to have one mean free path λ, which isn't calculated. Correlations that make electrons heavier are left out."], "caution": "The crystal's structure or ground state is in some doubt; see the notes after the results.", "values": {"plasma_frequency_eV": 5.6, "rms_fermi_velocity_1e5_m_per_s": 7.71, "resistivity_times_mean_free_path_1e-16_ohm_m2": 12.4, "lowest_plasma_frequency_eV": 4.44, "highest_plasma_frequency_eV": 6.09, "resistivity_times_mean_free_path_along_best_axis_1e-16_ohm_m2": 10.5, "resistivity_times_mean_free_path_along_worst_axis_1e-16_ohm_m2": 19.8}, "structure": {"origin_choice": 2, "cell": {"a": 4.251, "c": 10.188}, "sites": [["Sr", "2c", 0.25, 0.25, 0.2461], ["Cu", "2a", 0.75, 0.25, 0], ["Cu", "2c", 0.25, 0.25, 0.6296], ["Ge", "2b", 0.75, 0.25, 0.5], ["Ge", "2c", 0.25, 0.25, 0.8751]], "relaxed_in": "r²SCAN", "starting_structure": "a calculated one from the Alexandria database"}, "ground_state": {"method": "r²SCAN", "program": "dft", "energy_above_hull_meV_per_atom": 45, "magnetic_order": "none"}, "notes_on_the_results": {"notes": ["The plasma frequency is 6.09 eV in the ab plane and 4.44 along c, with a root mean square of 5.60. On their own k-mesh, these sums have 0.37 states per eV and atom at the Fermi level.", "The resistivity times λ is 10.5 × 10⁻¹⁶ Ω m² in the ab plane and 19.8 along c, with a harmonic mean of 12.4.", "The remaining notes are on the crystal's structure and ground state.", "The crystal lies 45 meV per atom above another structure of this formula, one from the Materials Project in space group I4/mmm."]}, "run_times": {"this_property": ["r²SCAN single point with band energies (10 atoms, 256 k-points, bands at 50 k-points): 33 s on 4 vCPUs (Intel Xeon).", "r²SCAN single point with band energies, 6 runs (10 atoms, 256 k-points): from 16 s (bands at 126 k-points) to 24 s (bands at 276 k-points) on 16 vCPUs, summing to 2.0 min.", "BoltzTraP2, band interpolation and Boltzmann transport, 4 runs (10 atoms, 6 bands): from 6 s (50 irreducible k-points) to 9 s (720 irreducible k-points) on 4 vCPUs (AMD EPYC), summing to 30 s.", "Together these used 36 vCPU-minutes."]}}